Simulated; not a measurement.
{"series": "CH3NC(CH2)NCH2*, on the clean faces of conductors", "what_changes": "the face", "about": "These values are gathered from the members' own records, and the series may have further members that aren't given here. A pair of members is compared in the methods that have both. The methods disagree on it if two put it in opposite orders, each by more than any stated margin, and it's otherwise too close to tell if one is within that margin. Signs are counted likewise. A percentage is null where the mean size is within the margin. Agreement between methods doesn't show that they're right.", "quantities": [{"quantity": "the energy of 4 CH4(g) + 2 NH3(g) → CH3NC(CH2)NCH2* + 7.5 H2(g), in eV", "methods_and_checks": ["Plane-wave PAW DFT. rev-vdW-DF2 made the structures and vibrations, from starts that learned potentials proposed, and r²SCAN+rVV10, optB88-vdW and RPBE are single points on those structures. optB88-vdW is close kin to rev-vdW-DF2, so their agreement shows little, and RPBE has no dispersion, so it binds large fragments too weakly. A star marks what is adsorbed. Each fragment is alone in its cell on a clean face, where a film that grows is crowded and rough. Energies are electronic, with no zero-point energy unless they say so. Against 9 binding energies of H, O and small molecules on Ru, Rh and Ir, derived from measurements, the mean absolute error was 0.33 eV (29% of the mean size) in rev-vdW-DF2, 0.49 (43%) in r²SCAN+rVV10, 0.33 (29%) in optB88-vdW and 0.29 (25%) in RPBE. In rev-vdW-DF2, all of them were too strong. RPBE's error is mostly that of NH₃ and two alkanes, which it binds too weakly or not at all. In rev-vdW-DF2, 7 differences between them of over 0.2 eV (0.61 on average) were 25% off, and 100% had the right sign. So rev-vdW-DF2 missed our pass mark (0.2 eV and 25%, with differences under 50% off and 85% right in sign). Trends between faces are barely tested. No measured case had a halogen, a precursor or a large ligand, or was on Mo or a compound."], "members": [{"member": "MnP-type RhSi(011)", "rev-vdW-DF2": 4.32, "r²SCAN+rVV10": 4.86, "optB88-vdW": 4.26, "RPBE": 6.6}, {"member": "NiSi₂(111)", "rev-vdW-DF2": 4.16, "r²SCAN+rVV10": 4.63, "optB88-vdW": 4.0, "RPBE": 6.14}, {"member": "Ru(10-11)", "rev-vdW-DF2": 2.95, "r²SCAN+rVV10": 3.41, "optB88-vdW": 2.98, "RPBE": 5.51}, {"member": "η₂-CuAl(001)", "rev-vdW-DF2": 3.47, "r²SCAN+rVV10": 4.14, "optB88-vdW": 3.23, "RPBE": 5.55}, {"member": "θ-CuAl₂(101)", "rev-vdW-DF2": 3.99, "r²SCAN+rVV10": 4.48, "optB88-vdW": 3.8, "RPBE": 6.13}], "agreement": {"margin": 0.05, "all methods but RPBE": {"on_each_member's_sign": {"agree": 5, "disagree": 0}, "on_each_pair's_order": {"agree": 10, "disagree": 0}}, "all methods": {"on_each_member's_sign": {"agree": 5, "disagree": 0}, "on_each_pair's_order": {"agree": 8, "disagree": 0, "too_close_to_tell": 2}}, "r²SCAN+rVV10 against rev-vdW-DF2": {"on_each_member's_sign": {"agree": 5, "disagree": 0}, "on_each_pair's_order": {"agree": 10, "disagree": 0}, "mean_difference": 0.526, "mean_absolute_difference_as_percent_of_the_mean_size": 13.9, "mean_absolute_difference_in_changes_between_members_as_percent_of_their_mean_size": 14.3}, "optB88-vdW against rev-vdW-DF2": {"on_each_member's_sign": {"agree": 5, "disagree": 0}, "on_each_pair's_order": {"agree": 10, "disagree": 0}, "mean_difference": -0.124, "mean_absolute_difference_as_percent_of_the_mean_size": 3.6, "mean_absolute_difference_in_changes_between_members_as_percent_of_their_mean_size": 19.5}, "RPBE against rev-vdW-DF2": {"on_each_member's_sign": {"agree": 5, "disagree": 0}, "on_each_pair's_order": {"agree": 8, "disagree": 0, "too_close_to_tell": 2}, "mean_difference": 2.21, "mean_absolute_difference_as_percent_of_the_mean_size": 58.4, "mean_absolute_difference_in_changes_between_members_as_percent_of_their_mean_size": 39.7}}}]}